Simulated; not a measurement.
{"formula": "Ba4ZrAs4", "space_group": "P4_2/nmc", "property": "relaxed structure and formation energy", "method": {"name": "r²SCAN+rVV10", "program": "dft", "known_error": "On compounds with a large volume per atom in our tests, it missed measured formation enthalpies by 0.06 eV per atom and volumes by 1.7% on average. Its competing phases and elements may have used any of our builds. Put on one zero, their energies agreed within 0.13 meV per atom in nine of ten, but about one magnetic run in fifty ended in another state."}, "notes": ["A learned potential took the relaxation's first steps, and DFT finished it. No distortion of lower symmetry was looked for, except any that an order of spins or orbitals brings, so the crystal may be unstable against one.", "The hull is built from a list of measured and predicted phases of these elements, in the same method. Most of those were relaxed by a learned potential and then loosely by DFT, which in a few left the potential's cell as it was.", "In our tests the cohesive energies of 22 transition metals missed by 0.4 eV per atom on average, and a compound carries its elements' errors in proportion.", "Our list of phases has no other structure of this formula, so none was compared.", "The gap in r²SCAN+rVV10 is typically 20 to 30% too narrow, by our tests."], "structure": {"origin_choice": 2, "cell": {"a": 9.421, "c": 7.131}, "sites": [["Ba", "8g", 0.25, 0.0254, 0.5838], ["Zr", "2a", 0.75, 0.25, 0.75], ["As", "8g", 0.25, 0.5224, 0.044]], "relaxed_in": "r²SCAN+rVV10", "before_relaxation": {"source": "a calculated one from the Alexandria database", "space_group": "P4_2/nmc", "origin_choice": 2, "cell": {"a": 9.506, "c": 7.246}, "sites": [["Ba", "8g", 0.25, 0.0252, 0.5855], ["Zr", "2a", 0.75, 0.25, 0.75], ["As", "8g", 0.25, 0.5232, 0.0437]]}}, "values": {"formation_energy_eV_per_atom": -1.36, "energy_above_hull_meV_per_atom": 3, "cohesive_energy_eV_per_atom": 4.37, "band_gap_eV": 1.12, "gap_is_direct": false, "least_direct_gap_eV": 1.14, "density_g_per_cm3": 4.93, "volume_Å3_per_atom": 35.17, "magnetic_order": "none", "dimensions_of_bonding": 3, "is_polar": false, "nearest_neighbours_Å": {"Zr–As": 2.6, "Ba–As": 3.31}, "neighbours": {"Ba": "6 As at 3.31 to 3.88 Å and 1 Zr at 3.52 Å [BaAs₆ octahedron, uneven bonds, angles 70 to 101°]", "Zr": "4 As at 2.60 Å [ZrAs₄ tetrahedron]", "As": "1 Zr at 2.60 Å and 6 Ba at 3.31 to 3.88 Å"}, "lowest_mixture_of_other_formulas": [{"formula": "Ba5As4", "space_group": "Cmce", "share_of_atoms": 0.5, "formation_energy_eV_per_atom": -1.375, "structure_is_by_analogy": true}, {"formula": "Ba3As2", "space_group": "I-42d", "share_of_atoms": 0.278, "formation_energy_eV_per_atom": -1.353, "structure_is_by_analogy": true}, {"formula": "ZrAs", "space_group": "P6_3/mmc", "share_of_atoms": 0.222, "formation_energy_eV_per_atom": -1.352, "structure_is_from": "the Materials Project"}], "energy_above_that_mixture_meV_per_atom": 3}, "notes_on_the_results": {"notes": ["Through its 6 As, Ba shares a face with 1 Zr, edges with 12 Ba, and corners with 6 Ba (Ba–As–Ba 165°) and 3 Zr. Through its 4 As, Zr shares faces with 4 Ba, and corners with 12 Ba.", "The formation energy is relative to bcc Ba, ω-Zr (lower in r²SCAN+rVV10 than its usual form) and grey As.", "The relaxed crystal is itself among the listed phases, one from Alexandria.", "No moments survive from a start with parallel spins.", "The band gap is indirect, from Γ to a point near k = (0, 0, 0.09). At their nearest, the two edges' k-points lie 0.08 Å⁻¹ apart. The least direct gap lies at a point near k = (0, 0, 0.05). Here k is in the reciprocal axes of the conventional cell."]}, "run_times": {"relaxation_and_ground_state": ["The learned potential PET-MAD, first guess at the structure, which DFT may not use (18 atoms): 15 s on 4 vCPUs (AMD EPYC).", "r²SCAN+rVV10 single point (18 atoms, 16 k-points, spin-polarised): 28 s on 4 vCPUs (AMD EPYC).", "r²SCAN+rVV10 relaxation, 2 runs (18 atoms): 13 s (72 k-points, 2 steps) and 15 s (16 k-points, 6 steps) on 16 vCPUs (AMD EPYC).", "r²SCAN+rVV10 single point with band energies (18 atoms, 16 k-points, bands at 27 k-points): 20 s on 16 vCPUs (AMD EPYC).", "r²SCAN+rVV10 single point with band energies, 3 runs (18 atoms, 16 k-points): from 16 s (bands at 5 k-points) to 22 s (bands at 3 k-points) on 4 vCPUs (AMD EPYC), summing to 55 s.", "Together these used 19 vCPU-minutes."]}}